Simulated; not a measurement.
{"formula": "Ca3Ag2Au4", "space_group": "C2/m", "property": "Mössbauer parameters", "of": {"nucleus": "197Au"}, "method": {"name": "r²SCAN", "program": "dft", "known_error": "Those of linear gold(I) were 11 to 38% too small, and those of square-planar gold(III) up to 1.9 mm/s off, most of all where the measured one is near zero."}, "notes": ["Spin–orbit coupling is left out, which can move the gradients at and beside Au. In our tests it moved some heavy elements' by next to nothing, and Bi's in Bi₂Se₃ by over half.", "The line was fitted to shifts from −1.47 to +2.45 mm/s, so one outside that range may be further off."], "structure": {"cell": {"a": 10.848, "b": 4.677, "c": 8.906, "beta": 115.15}, "sites": [["Ca", "2a", 0, 0, 0], ["Ca", "4i", 0.3509, 0, 0.3148], ["Ag", "4i", 0.3508, 0, 0.6847], ["Au", "4i", 0.0737, 0, 0.4063], ["Au", "4i", 0.2793, 0, 0.941]], "relaxed_in": "r²SCAN", "starting_structure": "a calculated one from the Alexandria database"}, "values": {"sites": {"Au1": {"isomer_shift_mm_per_s": null, "quadrupole_splitting_mm_per_s": 1.84, "Vzz_1e21_V_per_m2": 16.5, "asymmetry": 0.54, "Vzz_axis": "towards a neighbouring Ag"}, "Au2": {"isomer_shift_mm_per_s": null, "quadrupole_splitting_mm_per_s": 2.79, "Vzz_1e21_V_per_m2": 26.2, "asymmetry": 0.1, "Vzz_axis": "at 82° to its shortest bond (to Ag)"}}}, "ground_state": {"method": "r²SCAN", "program": "dft", "energy_above_hull_meV_per_atom": 31, "magnetic_order": "none"}, "notes_on_the_results": {"notes": ["The parameters are for atoms at rest. Velocities are for the γ ray of 77.3 keV. The splitting has the sign of eQVzz, for the ground level's tabulated quadrupole moment Q of +547 mb (Stone, IAEA, INDC(NDS)-0833, 2021). A site's number counts its element's sites in the structure's order.", "At Au1 the isomer shift comes out as +4.71 mm/s.", "At Au2 the isomer shift comes out as +5.36 mm/s.", "By Löwdin's projections in the DFT code, Au1's d orbitals hold 9.76 electrons, and dxy + dx²−y² − (dxz + dyz)/2 − dz² is −0.02, with z along the axis of Vzz; Au2's d orbitals hold 9.74 electrons, and dxy + dx²−y² − (dxz + dyz)/2 − dz² is −0.03, with z along the axis of Vzz. These counts move charge from anions to cations, so they compare only between sites with like neighbours, and to about 0.03 electron. A positive imbalance makes Vzz more positive, but uneven p orbitals, which aren't counted, often outweigh it.", "The isomer shift is against a source in Pt, from the density at the nucleus by a straight line that is fitted to the measured shifts of 12 sites. It misses those by nearly a fifth of their range, so the shift isn't given as a value."]}, "run_times": {"this_property": ["r²SCAN single point with electric field gradients (9 atoms, 1,920 k-points): 71 s on 16 vCPUs (Intel Xeon).", "r²SCAN single point with electric field gradients on a coarser k-mesh as a check (9 atoms, 980 k-points): 3.8 min on 4 vCPUs (Intel Xeon).", "r²SCAN single point (9 atoms, 432 k-points): 25 s on 16 vCPUs (Intel Xeon).", "Together these used 41 vCPU-minutes."]}}